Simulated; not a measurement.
{"formula": "SmCo9Si4", "space_group": "I4/mcm", "property": "orbital make-up of the electronic states", "method": {"name": "r²SCAN, with Löwdin's projections of the states", "program": "our DFT code", "known_error": "In our tests on 61 crystals, our DFT code and VASP agreed within 0.05 eV on a centre and 1 point on a share nine times in ten, but another choice of orbitals often changes a share by 10 to 60% of itself, and typically moves a centre by 0.1 eV, or by 0.3 for an early metal's d and 0.7 for a metal's p."}, "notes": ["Our DFT code projects the states on free atoms' orbitals, made orthogonal by Löwdin's method, and our own script averages over energy, so counts and shares are approximate.", "A shell's centre is the mean energy of the middle 80% of its filled states, over all its element's atoms, and its marks are the means around their 10% and 90% points. Its count includes its share of the bonds, so a formally empty shell has one too.", "Energies are from the Fermi level, and states are counted down to −12 eV, or −17 for Sm 5d and Si 3p. A shell may have gaps between its marks, so its centre is a mean and needn't be a level. Weight in a distant band can pull a mark far out, and the centre too.", "Densities of states are of both spins, and are converged to about 5%, except beside narrow peaks and in dips. Those at the Fermi level are averaged over about 0.1 eV, so beside a steep edge they take in its tail.", "The rest of the states lies in shells that aren't named, such as most elements' outer s, or in no orbital, as between the atoms. Most metals' empty p shells aren't projected on, so their neighbours' counts and shares take in part of that weight.", "The d shell of Sm is wide enough to take in part of the neighbours' states, so its weight in the filled states and at the Fermi level can be too high.", "The remaining notes are on the crystal's structure and ground state.", "Sm is calculated as trivalent, with its 4f electrons held in the core, so their moment and levels are left out. Its PAW file is pslibrary's, regenerated with an added f projector that was set by agreement with VASP.", "r²SCAN can give a metal moments that are too large, or that the real one lacks, and can choose the wrong order."], "values": {"filled_shells": {"Sm 5d": {"electrons_per_atom": 2.4, "centre_eV": -3.01, "lower_mark_eV": -7.7, "upper_mark_eV": -0.6}, "Co 3d": {"electrons_per_atom": 7.9, "centre_eV": -2.41, "lower_mark_eV": -4.6, "upper_mark_eV": -0.7}, "Si 3p": {"electrons_per_atom": 3.1, "centre_eV": -4.39, "lower_mark_eV": -7.1, "upper_mark_eV": -1.5}}, "states_at_the_fermi_level_per_eV_per_atom": 0.35, "mean_states_per_eV_per_atom_in_ranges_from_the_fermi_level": {"−1.5 to 0 eV": 1.11, "−0.3 to 0 eV": 0.68, "0 to 0.3 eV": 0.48, "0 to 1.5 eV": 0.68}, "shares_at_the_fermi_level_percent": {"Co 3d": 64, "Si 3p": 17, "Sm 5d": 7, "the rest": 12}, "states_at_the_fermi_level_per_eV_per_atom_of_its_element": {"Sm 5d": 0.37, "Co 3d": 0.35, "Si 3p": 0.21}}, "structure": {"cell": {"a": 7.672, "c": 11.557}, "sites": [["Sm", "4a", 0, 0, 0.25], ["Co", "4d", 0, 0.5, 0], ["Co", "16k", 0.0682, 0.1964, 0], ["Co", "16l", 0.1288, 0.6288, 0.3197], ["Si", "16l", 0.1674, 0.6674, 0.1244]], "relaxed_in": "r²SCAN", "starting_structure": "a measured one from the Crystallography Open Database"}, "ground_state": {"method": "r²SCAN", "program": "our DFT code", "energy_above_hull_meV_per_atom": 0, "magnetic_order_without_4f_moments": "ferromagnetic"}, "notes_on_the_results": {"notes": ["Within 1.5 eV of the Fermi level the density of states, per eV and atom and averaged over about 0.1 eV, is highest (1.52) at −1.30 eV. Within 1.5 eV of the Fermi level it is lowest (0.32) at +0.05 eV."]}, "run_times": {"this_property": ["Our DFT code, r²SCAN single point with density of states (28 atoms, 6×6×6 k-mesh, 12×12×12 k-mesh for the density of states, spin-polarised): 3.1 min on 16 vCPUs (AMD EPYC)."]}}